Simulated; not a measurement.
{"formula": "ScBi2", "space_group": "I4/mmm", "property": "plasma frequency and Fermi velocity", "method": {"name": "r²SCAN+rVV10", "program": "The DFT code and BoltzTraP2 26.3.1", "known_error": "In our tests on 28 metals, its plasma frequencies missed the measured ones by 13% in the median and were mostly too high, most of all in the magnets Fe and FeSn, at 1.7 and 2.6 times the measured."}, "notes": ["BoltzTraP2 interpolated the bands from 556 irreducible k-points. The sums over the Fermi surface are at 300 K, without spin–orbit coupling. The plasma frequency is Drude's, unscreened. All electrons are taken to have one mean free path λ, which isn't calculated. Correlations that make electrons heavier are left out."], "values": {"plasma_frequency_eV": 4.36, "rms_fermi_velocity_1e5_m_per_s": 7.22, "resistivity_times_mean_free_path_1e-16_ohm_m2": 20.6, "lowest_plasma_frequency_eV": 3.67, "highest_plasma_frequency_eV": 4.67, "resistivity_times_mean_free_path_along_best_axis_1e-16_ohm_m2": 18.6, "resistivity_times_mean_free_path_along_worst_axis_1e-16_ohm_m2": 26.2}, "structure": {"cell": {"a": 3.882, "c": 11.04}, "sites": [["Sc", "2a", 0, 0, 0], ["Bi", "4e", 0, 0, 0.3608]], "relaxed_in": "r²SCAN+rVV10", "starting_structure": "a calculated one from the Alexandria database"}, "ground_state": {"method": "r²SCAN+rVV10", "program": "dft", "energy_above_hull_meV_per_atom": 134, "magnetic_order": "none"}, "notes_on_the_results": {"notes": ["The plasma frequency is 4.67 eV in the ab plane and 3.67 along c, with a root mean square of 4.36. On their own k-mesh, these sums have 0.39 states per eV and atom at the Fermi level.", "The resistivity times λ is 18.6 × 10⁻¹⁶ Ω m² in the ab plane and 26.2 along c, with a harmonic mean of 20.6."]}, "run_times": {"this_property": ["r²SCAN+rVV10 single point with band energies, 5 runs (3 atoms, 512 k-points): from 6 s (bands at 89 k-points) to 14 s (bands at 556 k-points) on 4 vCPUs (Intel Xeon), summing to 51 s.", "BoltzTraP2, band interpolation and Boltzmann transport, 3 runs (3 atoms, 5 bands): from 11 s (89 irreducible k-points) to 14 s (556 irreducible k-points) on 4 vCPUs (Intel Xeon), summing to 37 s.", "Together these used 5.9 vCPU-minutes."]}}